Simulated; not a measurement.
{"formula": "ZnPtIrO6", "space_group": "P-31c", "property": "magnetic ground state among collinear orders", "method": {"name": "r²SCAN", "program": "dft", "known_error": "On insulators without a U in our tests, it told rightly whether a magnet has a net moment or is an antiferromagnet in 124 of 135, missed measured ordered moments by 0.4 μB on average, and gave an order to 9 of 22 that really have none. Its competing phases and elements may have used any of our builds. Put on one zero, their energies agreed within 0.13 meV per atom in nine of ten, but about one magnetic run in fifty ended in another state."}, "notes": ["The moments are spins alone, and a site's is that within a sphere whose radius is about 0.4 of its atom's shortest bond. That holds only a third to three quarters of a 4d or 5d ion's spin.", "The values with spin–orbit coupling rest on a further run, with no atom moved and the spins started along c. All the others leave it out.", "The ground state's band edges weren't searched for again with spin–orbit coupling, so its gap with that may be too wide. The ground state's two gaps alone don't show whether spin–orbit coupling has inverted the bands.", "With spin–orbit coupling a gap in r²SCAN is usually too narrow, unless the bands are inverted, so it needn't be nearer the real one than the gap without.", "The magnetic orders were compared without spin–orbit coupling, which is strong on Ir, and can change which is lowest."], "caution": "Some of these results are doubtful; see the notes after them.", "structure": {"cell": {"a": 5.116, "c": 8.757}, "sites": [["Zn", "2b", 0, 0, 0], ["Pt", "2c", "1/3", "2/3", 0.25], ["Ir", "2d", "2/3", "1/3", 0.25], ["O", "12i", 0.0088, 0.3548, 0.6299]], "relaxed_in": "r²SCAN", "starting_structure": "a calculated one from the Alexandria database"}, "values": {"magnetic_order": "antiferromagnetic", "net_moment_μB_per_formula_unit": 0.0, "site_moments_μB": {"Pt": [0.03, -0.03], "Ir": [0.96, -0.96], "O": [0.17, -0.17]}, "with_spin_orbit": {"sizes_of_spin_moments_μB": {"Ir": 0.87, "O": 0.16}}, "without_it_on_the_same_k_points": {"sizes_of_spin_moments_μB": {"Ir": 0.95, "O": 0.17}}, "list_of_orders": [{"order": "the ground state's order (spins opposed in 2/3 of the Ir–Ir pairs at 5.12 Å and 2/3 at 5.28 Å)", "energy_meV_per_magnetic_atom": -29}, {"order": "spins opposed in 2/3 of the Ir–Ir pairs at 5.12 Å and 1/3 at 5.28 Å", "energy_meV_per_magnetic_atom": -28}, {"order": "parallel spins", "energy_meV_per_magnetic_atom": 0}, {"order": "spins opposed in none of the Ir–Ir pairs at 5.12 Å and half at 5.28 Å", "energy_meV_per_magnetic_atom": 2.8}]}, "ground_state": {"method": "r²SCAN", "program": "dft", "energy_above_hull_meV_per_atom": 95}, "notes_on_the_results": {"notes": ["By their coarse meshes of k-points, the list's energies can be several meV off.", "The magnetic order is undecided, since the states that were compared may fill their orbitals differently. The values are for the one that ends lowest. Spins are opposed in 2/3 of the Ir–Ir pairs at 5.12 Å and in 2/3 at 5.28 Å. The spins form alternating (110) layers, 2.6 Å apart.", "This is the lowest state found from ten collinear starts. The list's distances and energies, per Ir, are from rougher runs with fewer k-points, on the structure relaxed from parallel spins. With the two compared states relaxed and with the full k-points, this state lies 32 meV per Ir below parallel spins. The list leaves out further states, from +3.3 up. In the list, the states at 0 and +2.8 are metals.", "This order drops a symmetry axis through the Ir ions, whose partly filled d level can then take a filling of its orbitals that parallel spins may have missed. So its difference from parallel spins may not be a coupling of the spins, and the order is in doubt.", "In its magnetic order, a distortion strains the crystal by up to 0.3%, which is averaged out in the structure that is given.", "Without a U, the gap in r²SCAN of a compound with moments on an open d shell can be several times too narrow."]}}